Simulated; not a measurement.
{"formula": "BaTe3O8", "space_group": "C2/c", "property": "band gap under pressure", "method": {"name": "r²SCAN, from cells of slightly less and more volume with the shape and atoms relaxed, at 0 K", "program": "dft", "known_error": "In our tests of r²SCAN on nine mostly stiff crystals without moments, the gap's dE/d ln V was on average 1.0 eV from the measured one and its dE/dP 7 meV per GPa, though a soft crystal's error per GPa can be many times that."}, "notes": ["The slopes leave out spin–orbit coupling, which can change them.", "The remaining notes are on the crystal's structure and ground state.", "The gap in r²SCAN is typically 20 to 30% too narrow, by our tests."], "caution": "The crystal's structure or ground state is in some doubt; see the notes after the results.", "values": {"gap_slope_with_pressure_meV_per_GPa": -35.4, "gap_slope_with_log_volume_eV": 1.24, "least_direct_gap_slope_with_log_volume_eV": 1.33, "hydrostatic_bulk_modulus_GPa": 35.0}, "structure": {"cell": {"a": 13.281, "b": 6.338, "c": 10.014, "beta": 115.09}, "sites": [["Ba", "4e", 0, 0.4436, 0.25], ["Te", "4a", 0, 0, 0], ["Te", "8f", 0.2076, 0.0958, 0.8578], ["O", "8f", 0.0853, 0.1919, 0.6641], ["O", "8f", 0.0863, 0.2267, 0.1018], ["O", "8f", 0.1039, 0.0648, 0.406], ["O", "8f", 0.1943, 0.3813, 0.907]], "relaxed_in": "r²SCAN", "starting_structure": "a guess, made by putting other elements into another crystal's structure, and relaxing or resizing it with learned potentials"}, "ground_state": {"method": "r²SCAN", "program": "dft", "energy_above_hull_meV_per_atom": 17, "band_gap_eV": 3.24, "band_gap_with_spin_orbit_eV": 3.21, "magnetic_order": "none"}, "notes_on_the_results": {"notes": ["With 2% less and more volume (steps of 0.02 in ln V), and the shape and atoms relaxed, the pressure changes by +0.73 and −0.67 GPa, which is a bulk modulus of 35.0 GPa. Each 1% of volume changes a by 0.40%, b by 0.52% and c by 0.16%, and the angles too.", "The r²SCAN gap changes by −25 meV when squeezed and by +25 meV when stretched, so dE/d ln V is 1.24 eV and dE/dP is −35.4 meV per GPa.", "The least direct gap changes by −27 meV when squeezed and by +26 meV when stretched, so its dE/d ln V is 1.33 eV and its dE/dP is −37.9 meV per GPa.", "The remaining notes are on the crystal's structure and ground state.", "Another structure of this formula, one built by analogy in space group P4_2/m, lies 7 meV per atom below the crystal."]}, "run_times": {"this_property": ["r²SCAN relaxation in a fixed cell, 9 runs (24 atoms, 100 k-points): from 19 s (4 steps) to 40 s (7 steps) on 16 vCPUs (AMD EPYC), summing to 4.5 min.", "r²SCAN single point with band energies, 3 runs (24 atoms, 30 k-points, bands at 48 k-points): 12 to 13 s each on 16 vCPUs (AMD EPYC), summing to 37 s.", "Together these used 82 vCPU-minutes."]}}